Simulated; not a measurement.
{"material": "amorphous ZrSiO₄", "defect": "W in place of Zr", "method": "These results are calculated by density functional theory, in the hybrid HSE06 unless a key names another functional. The film is modelled by 6 periodic cells, with no surface, which were chosen from 8 for a low energy, a wide gap and few dangling bonds. First the learned potential PET-MAD-S 1.6 quenched them from the melt at about 70 K/ps, with springs to keep hot anions from pairing. r²SCAN then aged each by keeping whichever of over 100 local disturbances lowered it, and r²SCAN+rVV10 relaxed it to zero stress. Plain r²SCAN then relaxed its atoms once more. Each site is a random Zr atom of a cell. The film only relaxes about the defect, and isn't melted or annealed with it, so an impurity that was there during growth may be bonded otherwise. Our plane-wave PAW DFT code relaxed each charge at fixed volume and spin, first in r²SCAN (500 eV) from distorted starts and from the neighbouring charges' structures, and then in HSE06 (450 eV) from the best of those, at Γ. Spin–orbit coupling and zero-point motion are left out. Charged cells have Kumagai and Oba's correction, and vertical levels that of Gake et al., both in our own code, with the film's dielectric constants from perturbation theory in r²SCAN, at Γ in one to three of its cells.", "known_error": "In our tests, mostly on vacancies, H and main-group guests in oxides and nitrides, a site's thermodynamic level in HSE06 moved by 0.05 eV in VASP at the same structures (root mean square), by 0.2 in a cell four times as large, and by 0.2 with 60% more starts, which moved a mean of six sites by 0.1. Most hardly moved, and a few by 1 eV or more. Those starts moved HSE06's vertical levels by 0.4 eV, and formation energies in both HSE06 and r²SCAN by 0.2, apart from two sites in Si₃N₄. Where we compared them, HSE06's gaps of such cells lay from about 1.5 eV under measured ones (SiO₂ and AlN) to about 1 over (Nb₂O₅), so whether a level near an edge is in a real film's gap isn't settled.", "check_against_measurements": "In HSE06, eleven vertical levels in amorphous oxides were 0.9 eV from measured absorption, photoemission and detrapping energies (root mean square), which misses our bar of 0.6, though an absorption also has the attraction that these leave out. The error in a change was 1.2 eV, against 2.1 for predicting none. HSE06's thermodynamic levels in two silicate glasses failed against redox potentials in melts: under 80% of pairs were in order, and changes were worse than predicting none. A melt compensates each charge and these cells don't, and the errors follow the defect's charge, by about 1 eV for each unit.", "definitions": "A level is the Fermi level at which two relaxed charges are equal in energy, whatever barrier lies between them. A vertical level keeps the atoms of its first charge, and has no attraction between electron and hole. Each method's edges are its own highest filled and lowest empty levels of the same cell with nothing added. They can be tail states, and they and the film's own traps can lie on the miscoordinated atoms that a fast quench leaves. U is the level at which a charge gains an electron less that at which it loses one. It is given only at sites where every carrier is on or beside the defect, and the spin on the W changes in both steps with no bond between anions made or broken, so its mean needn't be the difference of the mean levels. A carrier counts as spread if under about half of it lies in a sphere of 15 atoms' volume. So small a cell can't hold a shallow, hydrogen-like state. A state with no unpaired electron is spin-restricted. Each method has its own state of each charge, which is the lowest that it found, except that one with a spread carrier has to be 0.7 eV lower to count, and one with a carrier trapped elsewhere 0.5 eV. Charges that weren't tried can be lower, as the film itself can trap further carriers. A bond is any contact within 0.45 Å of the covalent radii's sum that no third atom bridges at over 80°. Formation energies have the Fermi level at the method's own valence edge, and exchange atoms with bcc W and ω-Zr. They leave out what the glass itself gained, where undoing the defect shows a gain. If the W held all the change, its formal valence would be the charge plus 4. An atom's spin or share is that in its Voronoi cell.", "charges_tried": ["+2", "+1", "0", "−1"], "site": "1 of 6", "place_angstrom": [4.08, 3.05, 10.37], "bonds_of_the_Zr_that_was_there_in_r2scan": "O at 1.98, O at 2.03, O at 2.08, O at 2.11, O at 2.15, O at 2.80 Å", "the_host_cells_atoms_by_number_of_bonds_in_r2scan": {"O": {"2": 33, "3": 36, "4": 3}, "Si": {"4": 18}, "Zr": {"5": 2, "6": 8, "7": 8}}, "structure_before_relaxing_made_from_the_r2scan_host": {"lattice_angstrom": [[11.084, 0.265, -0.068], [0.266, 10.973, -0.042], [-0.077, -0.032, 11.637]], "positions_angstrom": {"O1": [9.82, 7.13, 3.69], "O2": [6.81, 10.39, -0.11], "O3": [0.65, 6.3, 7.88], "O4": [3.04, 5.74, 3.39], "O5": [5.1, 5.88, 1.93], "O6": [3.77, 9.4, 2.96], "O7": [9.84, 10.8, 1.28], "O8": [6.15, 8.23, 4.03], "O9": [10.54, 1.87, 10.4], "O10": [9.14, 4.56, 3.2], "O11": [3.61, 0.54, 6.44], "O12": [2.41, 5.33, 5.92], "O13": [9.44, 2.36, 5.81], "O14": [3.63, 9.75, 8.67], "O15": [0.62, 1.64, 1.38], "O16": [1.26, 1.11, 7.42], "O17": [5.19, 9.36, 6.3], "O18": [3.4, 1.99, 8.78], "O19": [8.19, 1.02, 10.53], "O20": [6.31, 7.93, 1.06], "O21": [9.7, 0.48, 8.25], "O22": [0.41, 2.14, 4.1], "O23": [9.75, 4.09, 0.67], "O24": [5.47, 8.5, 10.26], "O25": [9.22, 1.44, 3.34], "O26": [6.6, 11.03, 8.93], "O27": [5.15, 2.72, 3.49], "O28": [2.81, 7.47, 1.52], "O29": [5.91, 5.91, 10.99], "O30": [4.7, 3.52, 0.77], "O31": [2.58, 11.62, 3.25], "O32": [2.23, 10.15, 1.15], "O33": [3.21, 5.61, 11.14], "O34": [-0.2, 10.83, 5.17], "O35": [10.44, 7.26, 10.0], "O36": [5.66, 1.77, 10.92], "O37": [8.77, 8.61, 8.5], "O38": [7.02, 0.33, 2.56], "O39": [8.23, 7.01, 6.43], "O40": [6.8, 1.05, 5.56], "O41": [7.72, 5.67, 1.35], "O42": [0.64, 8.27, 0.5], "O43": [2.64, 7.86, 10.18], "O44": [11.5, 5.07, 9.98], "O45": [0.98, 8.96, 3.02], "O46": [5.12, 11.03, 4.19], "O47": [3.79, 7.74, 5.06], "O48": [10.28, 8.83, 6.35], "O49": [7.5, 3.05, 1.66], "O50": [4.28, 0.6, 1.42], "O51": [0.59, 4.91, 3.74], "O52": [8.47, 2.7, 8.61], "O53": [1.67, 10.47, 10.31], "O54": [1.19, 5.09, 0.95], "O55": [7.66, 9.38, 6.22], "O56": [7.71, 4.5, 6.45], "O57": [4.53, 4.56, 9.02], "O58": [5.95, 7.52, 7.99], "O59": [5.62, 3.04, 6.74], "O60": [8.12, 8.2, 10.94], "O61": [3.11, 2.89, 6.31], "O62": [2.38, 3.17, 2.58], "O63": [5.27, 5.6, 5.72], "O64": [3.52, 6.6, 7.83], "O65": [8.94, 9.84, 3.62], "O66": [9.41, 5.48, 8.22], "O67": [10.05, 5.34, 5.6], "O68": [1.21, 8.91, 8.28], "O69": [1.12, 7.1, 4.92], "O70": [1.86, 9.39, 5.95], "O71": [2.33, 3.05, 11.3], "O72": [10.15, 9.88, 10.37], "Si73": [9.38, 8.56, 10.0], "Si74": [1.81, 5.68, 4.46], "Si75": [3.42, 10.78, 2.12], "Si76": [9.24, 1.53, 9.41], "Si77": [8.89, 5.51, 6.68], "Si78": [2.78, 1.64, 7.34], "Si79": [8.79, 8.51, 6.91], "Si80": [10.12, 5.56, 3.99], "Si81": [6.32, 6.26, 0.89], "Si82": [6.64, 0.58, 10.47], "Si83": [10.74, 6.03, 8.91], "Si84": [1.71, 8.65, 1.64], "Si85": [10.19, 1.62, 4.61], "Si86": [8.52, 4.29, 1.71], "Si87": [2.29, 9.29, 9.44], "Si88": [1.38, 1.95, 2.82], "Si89": [8.92, 11.12, 2.53], "Si90": [6.65, 8.75, 11.36], "Zr91": [0.4, 3.31, -0.05], "Zr92": [5.95, 7.39, 5.97], "Zr93": [6.93, 10.21, 4.43], "Zr94": [1.34, 6.52, 11.27], "Zr95": [3.6, 9.84, 5.12], "Zr96": [5.77, 2.05, 1.76], "Zr97": [4.45, 6.58, 9.76], "Zr98": [10.69, 8.82, 4.27], "Zr99": [4.88, 1.88, 5.24], "Zr100": [4.35, 7.42, 3.09], "Zr101": [1.96, 7.36, 6.81], "Zr102": [3.2, 4.63, 1.51], "Zr103": [0.37, 10.51, 7.14], "Zr104": [11.0, 0.06, 11.61], "Zr105": [4.13, 4.61, 6.97], "Zr106": [7.69, 2.56, 6.78], "Zr107": [5.52, 9.49, 8.31], "W108": [4.08, 3.05, 10.37]}}, "gap_in_hse06_ev": 5.65, "gap_in_r2scan_ev": 4.43, "levels": [{"charges": "+2/+1", "above_valence_edge_in_hse06_ev": 3.15, "below_conduction_edge_in_hse06_ev": 2.5, "above_valence_edge_in_r2scan_ev": 2.53}, {"charges": "+1/0", "above_valence_edge_in_hse06_ev": 3.99, "below_conduction_edge_in_hse06_ev": 1.66, "above_valence_edge_in_r2scan_ev": 3.22}, {"charges": "0/−1", "above_valence_edge_in_hse06_ev": 5.19, "below_conduction_edge_in_hse06_ev": 0.46, "above_valence_edge_in_r2scan_ev": 4.42}], "vertical_levels": [{"from_charge": "+2", "to_charge": "+1", "above_valence_edge_in_hse06_ev": 4.42, "below_conduction_edge_in_hse06_ev": 1.23}, {"from_charge": "+1", "to_charge": "+2", "above_valence_edge_in_hse06_ev": 1.78, "below_conduction_edge_in_hse06_ev": 3.87}, {"from_charge": "+1", "to_charge": "0", "above_valence_edge_in_hse06_ev": 5.21, "below_conduction_edge_in_hse06_ev": 0.44}, {"from_charge": "0", "to_charge": "+1", "above_valence_edge_in_hse06_ev": 2.66, "below_conduction_edge_in_hse06_ev": 2.99}, {"from_charge": "−1", "to_charge": "0", "above_valence_edge_in_hse06_ev": 3.64, "below_conduction_edge_in_hse06_ev": 2.01}], "u_by_charge_in_hse06_ev": {"+1": 0.84, "0": 1.2}, "gained_by_the_glass_itself_in_r2scan_ev": 0.02, "states_in_hse06": [{"charge": "+2", "unpaired_electrons": 0, "lowest_of_the_charges_tried_at_fermi_levels": "below 3.15 eV", "formation_energy_in_r2scan_ev": 0.47, "correction_included_in_hse06_ev": 0.59, "bonds_of_the_added_W": "O at 1.76, O at 1.79, O at 1.89, O at 1.94, O at 1.96 Å", "unpaired_electrons_tried_in_either_method": [0], "starts": {"HSE06": 1, "r²SCAN": 7}, "largest_force_ev_per_angstrom": 0.039, "relaxed_positions_of_atoms_that_moved_over_0.15_angstrom": {"O14": [3.55, 9.58, 8.62], "O16": [1.34, 1.02, 7.61], "O18": [3.61, 1.67, 8.92], "O30": [4.54, 3.39, 0.56], "O36": [5.55, 1.71, 10.79], "O54": [1.24, 4.94, 0.92], "O57": [4.38, 4.2, 9.3], "O61": [3.1, 2.9, 6.61], "O64": [3.51, 6.38, 8.02], "O71": [2.32, 2.89, 10.85], "Si78": [2.83, 1.53, 7.46], "Zr97": [4.35, 6.65, 9.9], "W108": [4.01, 2.81, 10.37]}}, {"charge": "+1", "unpaired_electrons": 1, "carriers": "on or beside the defect", "lowest_of_the_charges_tried_at_fermi_levels": "above 3.15 eV and below 3.99 eV", "formation_energy_in_r2scan_ev": 3.0, "correction_included_in_hse06_ev": 0.16, "bonds_of_the_added_W": "O at 1.76, O at 1.93, O at 1.95, O at 1.96, O at 2.07 Å", "atoms_with_most_spin": [{"atom": "W108", "spin": 0.75}], "unpaired_electrons_tried_in_either_method": [1], "starts": {"HSE06": 2, "r²SCAN": 8}, "largest_force_ev_per_angstrom": 0.019, "relaxed_positions_of_atoms_that_moved_over_0.15_angstrom": {"O14": [3.54, 9.62, 8.65], "O18": [3.53, 1.92, 8.74], "O30": [4.58, 3.46, 0.66], "O33": [3.15, 5.67, 11.29], "O36": [5.55, 1.76, 10.82], "O54": [1.23, 4.94, 0.94], "O57": [4.36, 4.36, 9.22], "O64": [3.55, 6.49, 7.96], "O71": [2.33, 2.83, 10.96], "Zr97": [4.34, 6.52, 9.9], "W108": [3.99, 2.86, 10.38]}}, {"charge": "0", "unpaired_electrons": 2, "carriers": "on or beside the defect", "lowest_of_the_charges_tried_at_fermi_levels": "above 3.99 eV and below 5.19 eV", "formation_energy_in_r2scan_ev": 6.22, "bonds_of_the_added_W": "O at 1.87, O at 1.94, O at 2.01, O at 2.09, O at 2.12 Å", "atoms_with_most_spin": [{"atom": "W108", "spin": 1.52}], "unpaired_electrons_tried_in_either_method": [0, 2], "starts": {"HSE06": 1, "r²SCAN": 12}, "largest_force_ev_per_angstrom": 0.021, "relaxed_positions_of_atoms_that_moved_over_0.15_angstrom": {"O18": [3.33, 2.53, 8.41], "O57": [4.55, 4.51, 9.19], "O61": [3.12, 2.88, 5.96], "O63": [5.21, 5.55, 5.94], "O64": [3.46, 6.47, 7.95], "O71": [2.32, 2.94, 11.0], "Si78": [2.74, 1.75, 7.13], "Zr105": [4.04, 4.45, 7.1]}}, {"charge": "−1", "unpaired_electrons": 3, "carriers": "on or beside the defect", "lowest_of_the_charges_tried_at_fermi_levels": "above 5.19 eV", "formation_energy_in_r2scan_ev": 10.64, "correction_included_in_hse06_ev": 0.15, "bonds_of_the_added_W": "O at 1.89, O at 2.12, O at 2.14, O at 2.19, O at 2.22 Å", "atoms_with_most_spin": [{"atom": "W108", "spin": 2.31}, {"atom": "O36", "spin": 0.11, "from_the_added_atom_angstrom": 2.2, "bonds": "Si at 1.60, W at 2.19, Zr at 2.32 Å"}], "other_minima": [{"uncorrected_energy_over_this_in_hse06_ev": -0.13, "unpaired_electrons": 3, "carriers": "some trapped elsewhere in the film"}, {"uncorrected_energy_over_this_in_hse06_ev": -0.13, "unpaired_electrons": 1, "carriers": "some trapped elsewhere in the film"}, {"uncorrected_energy_over_this_in_hse06_ev": 0.0, "unpaired_electrons": 1, "carriers": "some trapped elsewhere in the film"}], "unpaired_electrons_tried_in_either_method": [1, 3], "starts": {"HSE06": 5, "r²SCAN": 16}, "largest_force_ev_per_angstrom": 0.011, "relaxed_positions_of_atoms_that_moved_over_0.15_angstrom": {"O16": [1.24, 1.2, 7.22], "O17": [5.11, 9.32, 6.46], "O18": [3.23, 2.66, 8.35], "O30": [4.51, 3.43, 0.72], "O36": [5.77, 1.9, 10.93], "O57": [4.75, 4.57, 9.06], "O61": [3.13, 2.9, 5.88], "O63": [5.23, 5.57, 5.89], "O71": [2.17, 2.81, 11.01], "Si78": [2.71, 1.82, 7.07], "Zr105": [4.09, 4.47, 7.1], "W108": [3.94, 2.95, 10.34]}}]}